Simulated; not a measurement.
{"formula": "CsK2CeI6", "space_group": "R3", "property": "magnetic ground state among collinear orders", "method": {"name": "r²SCAN+U (U = 1 eV on Ce)", "program": "dft", "known_error": "On oxides and halides of Ce and uranium we have tested it on only two measured magnets, which are too few to give its error."}, "notes": ["The moments are spins alone, and a site's is that within a sphere whose radius is about 0.4 of its atom's shortest bond.", "The values with spin–orbit coupling rest on a further run, with no atom moved and the spins started along c. All the others leave it out. A small change in Ce's spin doesn't show that the coupling matters little.", "The electrons with a U may settle in several states, and this is the lowest that a search found in this cell. The moment on Ce is the spin alone, without the orbital moment, which opposes the spin and is usually larger.", "In our tests on UO₂, CeO₂ and CeF₃, the gap in r²SCAN+U was about 1 to 3 eV too narrow (against the measured gaps in Chen and Kaltsoyannis, J. Phys. Chem. C 126, 11426, 2022; Lukens et al., Chemical Science, 2023; and Itoh et al., Journal of Luminescence, 2009)."], "caution": "Some of these results are doubtful; see the notes after them.", "values": {"magnetic_order": "ferromagnetic", "kind_of_order_is_decided_in_this_method": false, "net_moment_μB_per_formula_unit": 1.0, "magnetisation_T": 0.022, "site_moments_μB": {"Ce": 1.03}, "with_spin_orbit": {"sizes_of_spin_moments_μB": {"Ce": 1.02}, "net_spin_moment_μB_per_formula_unit": 0.99}, "without_it_on_the_same_k_points": {"sizes_of_spin_moments_μB": {"Ce": 1.03}, "net_spin_moment_μB_per_formula_unit": 1.0}}, "structure": {"cell": {"a": 8.843, "c": 23.456}, "sites": [["Cs", "3a", 0, 0, 0], ["K", "3a", 0, 0, 0.1974], ["K", "3a", 0, 0, 0.7161], ["Ce", "3a", 0, 0, 0.5186], ["I", "9b", 0.0432, 0.3556, 0.1117], ["I", "9b", 0.0755, 0.7037, 0.2705]], "relaxed_in": "r²SCAN+U (U = 1 eV on Ce)", "starting_structure": "a calculated one from the Alexandria database"}, "ground_state": {"method": "r²SCAN+U", "program": "dft", "energy_above_hull_meV_per_atom": 34}, "notes_on_the_results": {"notes": ["The magnetic order is undecided, since the lowest states are too close to rank with confidence. One of them has opposed spins and no net moment, and the values are for another. The spins lie 8.8 Å or more apart and hardly couple, so they would be paramagnetic at all but the lowest temperatures.", "This is the lowest state found from five collinear starts. With the full k-points, and relaxed only where that promised a gain, the best other state, in which the share of Ce–Ce pairs that are opposed is none at 8.84 Å and all at 9.34 Å, lies within 0.1 meV per Ce of it."]}}